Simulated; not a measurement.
{"formula": "NaZnPO4", "space_group": "P2_1/c", "property": "electric field gradients and quadrupole couplings", "method": {"name": "r²SCAN", "program": "dft", "known_error": "In our tests on 74 crystals, 83 quadrupole couplings of various elements lay typically 10% from the measured ones, and within 25% four times in five, though small ones can be far off."}, "notes": ["The gradients are for atoms at rest. Vzz is the tensor's principal value of largest size. A coupling is the size of eQVzz/h, for the isotope's tabulated quadrupole moment Q (Stone, IAEA, INDC(NDS)-0833, 2021). A site's number counts its element's sites in the structure's order.", "The remaining notes are on the crystal's structure and ground state.", "The gap in r²SCAN is typically 20 to 30% too narrow, by our tests."], "caution": "Some of these results are doubtful; see the notes after them.", "values": {"sites": {"Na": {"Vzz_1e21_V_per_m2": -1.03, "asymmetry": 0.68, "Vzz_axis": "at 79° to its shortest bond (to O)", "isotope": "23Na", "quadrupole_coupling_size_MHz": 2.59, "highest_NQR_line_MHz": 1.39}, "Zn": {"Vzz_1e21_V_per_m2": 1.42, "asymmetry": 0.95, "isotope": "67Zn", "quadrupole_coupling_size_MHz": 4.19, "highest_NQR_line_MHz": 1.12}, "P": {"Vzz_1e21_V_per_m2": 0.7, "asymmetry": 0.07}, "O1": {"Vzz_1e21_V_per_m2": 9.55, "asymmetry": 0.37, "isotope": "17O", "quadrupole_coupling_size_MHz": 5.91, "highest_NQR_line_MHz": 1.73}, "O2": {"Vzz_1e21_V_per_m2": 8.54, "asymmetry": 0.45, "isotope": "17O", "quadrupole_coupling_size_MHz": 5.29, "highest_NQR_line_MHz": 1.53}, "O3": {"Vzz_1e21_V_per_m2": 9.53, "asymmetry": 0.32, "isotope": "17O", "quadrupole_coupling_size_MHz": 5.9, "highest_NQR_line_MHz": 1.74}, "O4": {"Vzz_1e21_V_per_m2": 9.33, "asymmetry": 0.41, "isotope": "17O", "quadrupole_coupling_size_MHz": 5.77, "highest_NQR_line_MHz": 1.68}}}, "structure": {"cell": {"a": 5.201, "b": 9.957, "c": 8.991, "beta": 124.95}, "sites": [["Na", "4e", 0.2007, 0.1164, 0.4841], ["Zn", "4e", 0.3019, 0.6699, 0.5068], ["P", "4e", 0.4202, 0.0983, 0.2195], ["O", "4e", 0.1126, 0.1265, 0.202], ["O", "4e", 0.3055, 0.6441, 0.087], ["O", "4e", 0.4164, 0.1745, 0.0701], ["O", "4e", 0.4724, 0.553, 0.714]], "relaxed_in": "r²SCAN", "starting_structure": "a calculated one from the Materials Project"}, "ground_state": {"method": "r²SCAN", "program": "dft", "energy_above_hull_meV_per_atom": 0, "magnetic_order": "none"}, "notes_on_the_results": {"notes": ["Where the asymmetry is near 1, Vzz's sign and axis say little."]}, "run_times": {"this_property": ["r²SCAN single point with electric field gradients (28 atoms, 108 k-points): 11 s on 16 vCPUs (AMD EPYC)."]}}